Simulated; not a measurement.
{"formula": "MnCu2Au6", "space_group": "C2/m", "property": "Mössbauer parameters", "of": {"nucleus": "197Au"}, "method": {"name": "r²SCAN", "program": "dft", "known_error": "Those of linear gold(I) were 11 to 38% too small, and those of square-planar gold(III) up to 1.9 mm/s off, most of all where the measured one is near zero. These runs use the DFT code's usual PAW data, as the ground state did."}, "notes": ["The hyperfine field rests on the calculated magnetic order, leaves out its orbital and dipolar parts, which can be as large, and isn't given as a value. It has hardly been tested at this nucleus, and may be several times off.", "Spin–orbit coupling is left out, which can move the gradients at and beside Au. In our tests it moved some heavy elements' by next to nothing, and Bi's in Bi₂Se₃ by over half.", "The gradients are those of the magnetic state, whose order, uneven filling of the orbitals or slight distortion can give a site a gradient or an asymmetry that the structure's symmetry forbids.", "The remaining notes are on the crystal's structure and ground state.", "r²SCAN can give a metal moments that are too large, or that the real one lacks, and can choose the wrong order."], "caution": "Some of these results are doubtful; see the notes after them.", "values": {"sites": {"Au1": {"isomer_shift_mm_per_s": null, "quadrupole_splitting_mm_per_s": 0.86, "Vzz_1e21_V_per_m2": 8.12, "asymmetry": 0.16, "Vzz_axis": "at 12° to its shortest bond (to Mn)", "contact_hyperfine_field_T": null}, "Au2": {"isomer_shift_mm_per_s": null, "quadrupole_splitting_mm_per_s": -0.42, "Vzz_1e21_V_per_m2": -3.91, "asymmetry": 0.29, "Vzz_axis": "along a", "contact_hyperfine_field_T": null}, "Au3": {"isomer_shift_mm_per_s": null, "quadrupole_splitting_mm_per_s": 1.09, "Vzz_1e21_V_per_m2": 9.95, "asymmetry": 0.47, "Vzz_axis": "at 49° to its shortest bond (to Mn)", "contact_hyperfine_field_T": null}}}, "structure": {"cell": {"a": 8.735, "b": 4.069, "c": 8.423, "beta": 105.18}, "sites": [["Mn", "2a", 0, 0, 0], ["Cu", "4i", 0.3284, 0, 0.7731], ["Au", "4i", 0.0012, 0, 0.3186], ["Au", "4i", 0.3327, 0, 0.4423], ["Au", "4i", 0.3373, 0, 0.1002]], "relaxed_in": "r²SCAN", "starting_structure": "a calculated one from the Alexandria database"}, "ground_state": {"method": "r²SCAN", "program": "dft", "energy_above_hull_meV_per_atom": 37, "magnetic_order": "antiferromagnetic"}, "notes_on_the_results": {"notes": ["The parameters are for atoms at rest. Velocities are for the γ ray of 77.3 keV. The splitting has the sign of eQVzz, for the ground level's tabulated quadrupole moment Q of +547 mb (Stone, IAEA, INDC(NDS)-0833, 2021). A site's number counts its element's sites in the structure's order.", "At Au1 the isomer shift comes out as +0.94 mm/s.", "At Au1 the calculation gives a contact hyperfine field of size 51.6 T.", "At Au2 the isomer shift comes out as +0.16 mm/s.", "At Au2, a coarser mesh of k-points changes the quadrupole splitting by 0.02 mm/s.", "At Au2 the calculation gives a contact hyperfine field of size 6.9 T.", "At Au3 the isomer shift comes out as +1.77 mm/s.", "At Au3 the calculation gives a contact hyperfine field of size 109.4 T.", "By Löwdin's projections in the DFT code, Au1's d orbitals hold 9.76 electrons, and dxy + dx²−y² − (dxz + dyz)/2 − dz² is +0.01, with z along the axis of Vzz; Au2's d orbitals hold 9.77 electrons, and dxy + dx²−y² − (dxz + dyz)/2 − dz² is +0.01, with z along the axis of Vzz; Au3's d orbitals hold 9.73 electrons, and dxy + dx²−y² − (dxz + dyz)/2 − dz² is −0.01, with z along the axis of Vzz. These counts move charge from anions to cations, so they compare only between sites with like neighbours, and to about 0.03 electron. A positive imbalance makes Vzz more positive, but uneven p orbitals, which aren't counted, often outweigh it.", "The isomer shift is against a source in Pt, from the density at the nucleus by a straight line that is fitted to the measured shifts of 12 sites. It misses those by nearly a fifth of their range, so the shift isn't given as a value."]}, "run_times": {"this_property": ["r²SCAN single point with electric field gradients (18 atoms, 648 k-points, spin-polarised): 3.7 min on 16 vCPUs (Intel Xeon).", "r²SCAN single point with electric field gradients on a coarser k-mesh as a check (18 atoms, 288 k-points, spin-polarised): 58 s on 16 vCPUs (Intel Xeon).", "r²SCAN single point (18 atoms, 288 k-points, spin-polarised): 76 s on 16 vCPUs (AMD EPYC).", "Together these used 95 vCPU-minutes."]}}